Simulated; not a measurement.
{"formula": "Y2MgCBi", "space_group": "P4/mmm", "property": "plasma frequency and Fermi velocity", "method": {"name": "r²SCAN", "program": "The DFT code and BoltzTraP2 26.3.1", "known_error": "In our tests on 28 metals, its plasma frequencies missed the measured ones by 13% in the median and were mostly too high, most of all in the magnets Fe and FeSn, at 1.7 and 2.6 times the measured."}, "notes": ["BoltzTraP2 interpolated the bands from 189 irreducible k-points. The sums over the Fermi surface are at 300 K, without spin–orbit coupling. The plasma frequency is Drude's, unscreened. All electrons are taken to have one mean free path λ, which isn't calculated. Correlations that make electrons heavier are left out."], "values": {"plasma_frequency_eV": 3.56, "rms_fermi_velocity_1e5_m_per_s": 5.66, "resistivity_times_mean_free_path_1e-16_ohm_m2": 22.2, "lowest_plasma_frequency_eV": 3.41, "highest_plasma_frequency_eV": 3.84, "resistivity_times_mean_free_path_along_best_axis_1e-16_ohm_m2": 19.8, "resistivity_times_mean_free_path_along_worst_axis_1e-16_ohm_m2": 23.7}, "structure": {"cell": {"a": 4.988, "c": 4.401}, "sites": [["Y", "2e", 0, 0.5, 0.5], ["Mg", "1a", 0, 0, 0], ["C", "1b", 0, 0, 0.5], ["Bi", "1c", 0.5, 0.5, 0]], "relaxed_in": "r²SCAN", "starting_structure": "a calculated one from the Alexandria database"}, "ground_state": {"method": "r²SCAN", "program": "dft", "energy_above_hull_meV_per_atom": 42, "magnetic_order": "none"}, "notes_on_the_results": {"notes": ["The plasma frequency is 3.41 eV in the ab plane and 3.84 along c, with a root mean square of 3.56. On their own k-mesh, these sums have 0.33 states per eV and atom at the Fermi level.", "The resistivity times λ is 23.7 × 10⁻¹⁶ Ω m² in the ab plane and 19.8 along c, with a harmonic mean of 22.2."]}, "run_times": {"this_property": ["r²SCAN single point with band energies, 3 runs (5 atoms, 384 k-points): from 10 s (bands at 80 k-points) to 16 s (bands at 320 k-points) on 4 vCPUs (AMD EPYC), summing to 38 s.", "BoltzTraP2, band interpolation and Boltzmann transport, 2 runs (5 atoms, 4 bands): 4 s (80 irreducible k-points) and 5 s (189 irreducible k-points) on 4 vCPUs (AMD EPYC).", "Together these used 3.1 vCPU-minutes."]}}